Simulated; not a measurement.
{"formula": "LiPbVO5", "space_group": "C2/c", "property": "refractive index and optical absorption", "method": {"name": "r²SCAN by independent particles, moved to HSE06's gap, without excitons, local fields, phonons or spin–orbit coupling", "program": "dft", "known_error": "In our tests on 54 crystals with direct gaps over 1.2 eV, it missed the refractive index measured below the gap by 3% on average, while Abbe numbers were about a quarter too high, and absorption near the edge was often only half the measured."}, "notes": ["If p, d or f levels of Pb form a band edge, spin–orbit coupling mixes them, which can brighten a weak or forbidden transition, though not one that parity forbids, and can shrink the spread between polarisations.", "The onsets share the error of HSE06's gap. In our tests on 25 oxides of early transition metals to which it gave 2 to 4 eV, HSE06 missed the measured gap, mostly an edge of absorption, by 0.4 eV on average, and was usually too wide.", "Coordinates of k are in the reciprocal axes of the conventional cell.", "The remaining notes are on the crystal's structure and ground state.", "The gap in r²SCAN is typically 20 to 30% too narrow, by our tests."], "values": {"refractive_index_at_long_wavelengths": 2.04, "electronic_permittivity": 4.14, "refractive_index_at_589_nm": 2.11, "refractive_index_at_589_nm_by_polarisation": {"perpendicular to the bc plane": 2.06, "along b": 2.12, "along c": 2.15}, "birefringence_at_long_wavelengths": 0.091, "birefringence_at_589_nm": 0.09, "abbe_number": 17, "onset_of_direct_absorption_at_1_per_μm_eV": 3.37, "onset_above_band_gap_eV": 0.48, "onset_of_direct_absorption_at_10_per_μm_eV": 3.99, "direct_absorption_at_589_nm_per_μm": 0, "efficiency_of_an_ideal_solar_cell_0.5_μm_thick_by_direct_absorption_percent": 1.8}, "structure": {"cell": {"a": 7.977, "b": 8.506, "c": 7.541, "beta": 118.42}, "sites": [["Li", "4e", 0, 0.3178, 0.25], ["Pb", "4a", 0, 0, 0], ["V", "4e", 0, 0.6302, 0.25], ["O", "4e", 0, 0.0962, 0.25], ["O", "8f", 0.0008, 0.2545, 0.9351], ["O", "8f", 0.1861, 0.4991, 0.343]], "relaxed_in": "r²SCAN", "starting_structure": "a calculated one from the Alexandria database"}, "ground_state": {"method": "r²SCAN", "program": "dft", "energy_above_hull_meV_per_atom": 62, "magnetic_order": "none"}, "notes_on_the_results": {"notes": ["Every transition is moved up by 0.95 eV, which makes the least direct gap 3.03 eV, as in HSE06. The band gap in HSE06 is 2.89 eV, and without phonons nothing is absorbed between the two.", "The transition across r²SCAN's least direct gap, at the zone-boundary point k = (0, 1, 0), is forbidden or nearly so: its Kane energy 2|p|²/m is under 0.01 eV. The first transition at that point whose mean Kane energy is 1 eV or more lies 2.83 eV higher.", "Direct absorption that is under 1 per μm, but can still matter in a thick piece, begins at the least direct gap of 3.03 eV.", "Some polarisation reaches 1 per μm at 3.29 eV, and at 3.65 eV all of them do, a spread of 0.36 eV. The first polarisation lies at 52° from a and the last at 6° from c, 72° apart.", "Up to 10 eV, the mean ε₂, smoothed by 0.1 eV, has peaks of 6.4 at 5.5 eV and 6.8 at 7.4 eV.", "Sunlight (AM1.5G) offers 2.5 mA/cm² above the band gap of 2.89 eV, of which a film 500 nm thick on a mirror, with no reflection at its front, absorbs 0.8 by direct transitions. With only the radiative loss of a perfect absorber with that gap, a film's efficiency would be 1.8%."]}, "run_times": {"this_property": ["HSE06 single point with band energies (16 atoms, 45 k-points, bands at 7 k-points): 21 s on 16 vCPUs (Intel Xeon).", "r²SCAN single point with independent-particle optics (16 atoms, 75 k-points, 119 bands, k·p interpolation between the k-points): 39 s on 4 vCPUs (AMD EPYC).", "r²SCAN single point with independent-particle optics (16 atoms, 75 k-points, 1 k-point for the optics, 34 empty bands): 11 s on 4 vCPUs (AMD EPYC).", "Together these used 8.9 vCPU-minutes."]}}